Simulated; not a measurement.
{"formula": "AgCu2SbS4", "space_group": "I-42m", "property": "point defect", "of": {"defect": "Ho on Ag's site"}, "method": {"name": "r²SCAN supercell at one k-point, searched from several starting structures in PBEsol, corrected for its size, and set against HSE06's band edges, with the 4f electrons of Ho held in the core, as many as Ho³⁺ has", "program": "VASP 6.6.1, with our DFT code for the band edges and the permittivity, and pydefect 0.10.1 for the correction", "known_error": "This sort of defect wasn't checked systematically, but donors' levels deeper than 0.1 eV were 0.4 eV from measured ones on average, and anion vacancies' 0.6 eV; any level at which the 4f shell of Ho gains or loses an electron is missing, and so is any charge that needs one; formation energies were 0.5 eV off for Schottky and Frenkel pairs, nearly all in halides, and a like calculation of neutral oxygen vacancies was 0.8 eV off; those tests had no host whose gap r²SCAN closes."}, "notes": ["Charges from +2 to 0 were calculated, in a supercell of 48 atoms whose images lie 10.3 Å apart. There, at one mean-value k-point, away from Γ, VASP relaxed eleven defect structures with PBEsol, and then, with r²SCAN, the best at each charge that the defect held. A relaxation stops, often at its first step in the second functional, once it is predicted to gain under 4 meV more in the first or 8 meV in the second, and that gain is counted. One that runs out of steps may have up to 50 meV left. The size correction (after Kumagai and Oba) uses a static permittivity of 14.9 to 19.5 by axis, from our DFT code's perturbation theory with r²SCAN. That functional gives this crystal next to no gap, so the permittivity is a rough one, from a coarse k-mesh that avoids the points of high symmetry.", "The values leave out spin–orbit coupling.", "The remaining notes are on the crystal's structure and ground state.", "r²SCAN puts Cu's and Ag's filled d levels too high, so such a compound's gap is typically 0.6 to 1.1 eV too narrow, and can close."], "caution": "Some of these results are doubtful; see the notes after them.", "values": {"host_band_gap_eV": 0.71, "stable_charges": [2, 0], "further_charges_may_be_stable": true, "transition_levels": [{"charges": "+2/0", "above_valence_band_eV": 0.55, "below_conduction_band_eV": 0.16}], "formation_energy_with_fermi_level_at_valence_band_top_eV": {"+2": 1.42, "+1": 2.0, "0": 2.51}, "formation_energy_with_fermi_level_in_mid_gap_eV": 2.13, "growth_for_these_energies": {"favours_the_defect": "most", "chemical_potentials_from_elements_at_0_K_eV": {"Ho": -6.01, "Ag": -0.22}, "in_equilibrium_with": ["the phases into which the crystal would decompose, in its place", "solid AgS₂ (structure by analogy)", "solid Ag₃SbS₃ from the Materials Project", "solid Cu₉Sb₄S₁₂ (structure by analogy)", "solid CuS from our own calculations", "solid Ho₂S₃ (structure by analogy)"]}}, "structure": {"cell": {"a": 5.579, "c": 10.71}, "sites": [["Ag", "2a", 0, 0, 0], ["Cu", "4d", 0, 0.5, 0.25], ["Sb", "2b", 0, 0, 0.5], ["S", "8i", 0.2402, 0.2402, 0.3603]], "relaxed_in": "r²SCAN", "starting_structure": "a calculated one from the Alexandria database"}, "ground_state": {"method": "r²SCAN", "program": "our DFT code", "energy_above_hull_meV_per_atom": 18, "magnetic_order": "none"}, "notes_on_the_results": {"notes": ["Aligned by the mean electrostatic potential, HSE06's valence-band top lies 0.56 eV below r²SCAN's, and its conduction-band bottom 0.14 eV above r²SCAN's, whose gap is 0.00 eV with the supercell's settings. Since its bands meet or nearly do, r²SCAN's edges needn't be the same states as HSE06's, so whatever rests on them is rough. Unless it is said below, a deep level stays put while those edges move, so its depth changes by that edge's shift.", "The level (+2/0) takes more than one electron at once, but there the charge +1 lies 0.03 eV higher, so near that a negative U isn't shown.", "At a charge of +2, it has 4 S at 2.62 Å, where Ag had 4 S at 2.54 Å. At a charge of 0, it has 4 S at 2.53 to 2.62 Å, where Ag had 4 S at 2.54 Å, and lies 0.5 Å off the site.", "These energies put the crystal 18 meV per atom above its competing phases of other formulas, which is within the functional's error, so it is taken as level with them, which narrows the chemical potentials' range or fixes them.", "At a charge of 0 the defect can capture a hole from the valence-band top, which frees 0.52 eV. Its luminescence isn't settled, since with the atoms held the charge of +1 didn't stay on the defect, so these numbers are only for information. The atoms then move, by 15.4 amu^½ Å in mass-weighted distance, and give 0.17 eV to phonons, so the emission peaks at 0.34 eV. By the forces that set off that motion, the phonons' mean energy is 21 meV, and so the Huang–Rhys factor is 8.2. That makes the band 0.14 eV wide at half its height in the cold, and 0.23 eV at 300 K. The two states' parabolas cross 0.17 eV up, which is the classical barrier to capture without light. Any error in HSE06's gap passes into these energies. This capture is at the level (+1/0), 0.52 eV above the valence-band top and 0.19 eV below the conduction-band bottom. That isn't among the levels above, since the state at a charge of +1 misses being stable by 0.03 eV where it comes nearest. In that state, with one unpaired electron, it has 4 S at 2.59 to 2.62 Å, where Ag had 4 S at 2.54 Å, and lies 0.3 Å off the site.", "The 4f electrons of Ho are held in the core, so any band edge, level or trapping that they would bring is left out. No run was made at a negative charge, since the search stops where PBEsol shows no level of the defect's own for more electrons, so such a state isn't ruled out. Not every starting structure settled in the search for a distortion that traps an electron at a charge of +2, so a lower state at a charge of +1 may have been missed.", "The level (+2/0) lies inside r²SCAN's own valence band, and would leave the gap if it moved with that edge to HSE06's. Only the nearest neighbours are listed, so longer bonds may be left out."]}, "run_times": {"this_property": ["Our DFT code, r²SCAN single point (8 atoms, 75 k-points): 9 s on 4 vCPUs (AMD EPYC).", "Our DFT code, HSE06 single point with band energies, 2 runs (8 atoms, 5×5×5 k-mesh): 37 s (bands at 2 k-points) and 1.8 min (bands at 3 k-points) on 16 vCPUs (AMD EPYC).", "Our DFT code, HSE06 single point (8 atoms, 5×5×5 k-mesh): 39 s on 16 vCPUs (AMD EPYC).", "Our DFT code, r²SCAN single point with band energies (8 atoms, 147 k-points, bands at 4 k-points): 6 s on 4 vCPUs (AMD EPYC 9R45).", "Our DFT code, r²SCAN DFPT permittivity and Born charges with their ground state (8 atoms, 75 k-points): 9.4 min on 4 vCPUs (Intel Xeon 6975P-C).", "Our DFT code, r²SCAN DFPT Γ-point phonons with their ground state (8 atoms, 75 k-points): 47 min on 4 vCPUs (Intel Xeon Platinum 8259CL).", "pydefect, finite-size charge corrections, 10 runs: 2 to 3 s each on 4 vCPUs, summing to 22 s.", "Its runs, timed or not, include those on the perfect crystal, and any on an element, but not those behind its hull of competing phases."]}}